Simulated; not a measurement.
{"formula": "In3AlAs4", "space_group": "P-43m", "property": "point defect", "of": {"defect": "In on Al's site"}, "method": {"name": "r²SCAN+rVV10 supercell at one k-point, searched from several starting structures in PBEsol, corrected for its size, and set against HSE06's band edges, with the energies of the states that are stable or nearly so from a larger supercell of 96 atoms", "program": "VASP 6.6.1, with our DFT code for the band edges and the permittivity, and pydefect 0.10.1 for the correction", "known_error": "This sort of defect wasn't checked systematically, but donors' levels deeper than 0.1 eV were 0.4 eV from measured ones on average, and anion vacancies' 0.6 eV; formation energies were 0.5 eV off for Schottky and Frenkel pairs, nearly all in halides, and a like calculation of neutral oxygen vacancies was 0.8 eV off; those tests had no larger supercell."}, "notes": ["Charges from +2 to −2 were calculated, in a supercell of 48 atoms whose images lie 10.3 Å apart. There, at one mean-value k-point, away from Γ, VASP relaxed 14 defect structures with PBEsol, and then, with r²SCAN+rVV10, the best at each charge that the defect held. A relaxation stops, often at its first step in the second functional, once it is predicted to gain under 4 meV more in the first or 8 meV in the second, and that gain is counted. One that runs out of steps may have up to 50 meV left. The size correction (after Kumagai and Oba) uses a static permittivity of 13.6.", "An electron that might trap itself beside it wasn't sought. Only the nearest neighbours are listed, so longer bonds may be left out."], "caution": "Some of these results are doubtful; see the notes after them.", "values": {"host_band_gap_eV": 1.03, "stable_charges": [0], "transition_levels": [], "formation_energy_with_fermi_level_at_valence_band_top_eV": {"0": -0.04}, "formation_energy_with_fermi_level_in_mid_gap_eV": -0.04, "growth_for_these_energies": {"favours_the_defect": "most", "chemical_potentials_from_elements_at_0_K_eV": {"In": 0.0, "Al": -0.5}, "in_equilibrium_with": ["the phases into which the crystal would decompose, in its place", "solid InAs from the Materials Project"]}}, "structure": {"cell": {"a": 5.972}, "sites": [["In", "3c", 0, 0.5, 0.5], ["Al", "1a", 0, 0, 0], ["As", "4e", 0.2391, 0.2391, 0.2391]], "relaxed_in": "r²SCAN+rVV10", "starting_structure": "an ordered model of a disordered alloy, made by putting other elements into a structure from the Materials Project or the Crystallography Open Database and relaxing it with the learned potential PET-OMat"}, "ground_state": {"method": "r²SCAN+rVV10", "program": "our DFT code", "energy_above_hull_meV_per_atom": 8, "magnetic_order": "none"}, "notes_on_the_results": {"notes": ["Aligned by the mean electrostatic potential, HSE06's valence-band top lies 0.16 eV below r²SCAN+rVV10's, and its conduction-band bottom 0.13 eV above r²SCAN+rVV10's, whose gap is 0.74 eV with the supercell's settings. Unless it is said below, a deep level stays put while those edges move, so its depth changes by that edge's shift.", "With r²SCAN+rVV10, VASP also relaxed the states that are stable or nearly so in a larger supercell, of 96 atoms whose images lie 14.6 Å apart, and corrected them likewise. That changed their energies by +0.02 eV at 0. The results include those changes, while the structures and any other state's energy are the first cell's. Counting from the valence-band top, the first cell alone gave no level in the gap.", "The defect is neutral at every Fermi level, with no level in the gap.", "At a charge of 0, it has 4 As at 2.63 Å, where Al had 4 As at 2.47 Å.", "These energies put the crystal 8 meV per atom above its competing phases of other formulas, which is within the functional's error, so it is taken as level with them, which narrows the chemical potentials' range or fixes them.", "With the Fermi level at the valence-band top, the formation energy is 1.94 eV at a charge of +2 and 5.11 eV at −2. By these runs those charges are never stable, and in a larger cell the defect may not keep them.", "When neutral it costs about nothing, so it mixes freely with the host.", "The remaining notes are on the crystal's structure and ground state.", "At its size, the gap in r²SCAN+rVV10 is typically 20 to 40% too narrow, by our tests, and can be under half the real one."]}, "run_times": {"this_property": ["Our DFT code, r²SCAN single point, 2 runs (8 atoms): 5 s (54 k-points) and 7 s (256 k-points) on 4 vCPUs (AMD EPYC).", "Our DFT code, r²SCAN single point with band energies, 3 runs (8 atoms): from 3 s (5×5×5 k-mesh, bands at 4 k-points) to 12 s (108 k-points, bands at 51 k-points) on 4 vCPUs (AMD EPYC), summing to 20 s.", "Our DFT code, HSE06 single point (8 atoms, 5×5×5 k-mesh): 27 s on 16 vCPUs (AMD EPYC).", "Our DFT code, r²SCAN DFPT Γ-point phonons, permittivity and Born charges with their ground state (8 atoms, 256 k-points, 256-point k-mesh for the density and further k-points of its own for the field's response): 51 s on 16 vCPUs (AMD EPYC).", "pydefect, finite-size charge corrections, 15 runs: 1 to 2 s each on 4 vCPUs (AMD EPYC), summing to 28 s.", "Its runs, timed or not, include those on the perfect crystal, and any on an element, but not those behind its hull of competing phases."]}}